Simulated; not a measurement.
{"formula": "Bi2Sn2Se5", "space_group": "P-3m1", "property": "Seebeck coefficient against doping and temperature", "of": {"carriers": "holes"}, "method": {"name": "Boltzmann equation at a constant relaxation time, on r²SCAN's bands with spin–orbit coupling and without rVV10", "program": "The DFT code and BoltzTraP2 26.3.1", "known_error": "In our tests on six undoped semimetals at 300 K, it had the wrong sign in four, and missed the measured coefficients by 9 to 177 μV/K. In later tests with the DFT code on ScAs and WSi₂, whose bands overlap by over 1 eV, it had the right signs, and missed their small coefficients by up to 7 μV/K. In our tests on 18 doped crystals with gaps under 1 eV in r²SCAN, it missed 76 measured coefficients by 24 μV/K in the median, and nine in ten by under 100. Our checks add no k-points between the lines that a note describes, so a value can occasionally be off by several times what they show, above all where many bands cross near an edge, as in a supercell."}, "notes": ["Each mass is that of one parabolic band with as many holes and the same conductivity or Seebeck coefficient. Those are of the holes alone, and count the undoped crystal's own among them.", "The values without an axis are for grains of all orientations side by side.", "While one sign of carrier conducts, the coefficient depends on how the relaxation time changes with energy, and not on its length. The second set of values has scattering in proportion to the density of states, which in doped crystals missed measurements by more, nearly always falling short, and sometimes had the wrong sign.", "The highest power factor is sought among the dopings of 10¹⁷ to 10²¹ per cm³ that give the coefficient the carriers' own sign, and leave the Fermi level within 0.5 eV of the gap.", "Doping only moves the Fermi level in the static crystal's bands, which is crude at 10²¹ per cm³. Phonon drag and polarons are left out, and whether the crystal can be so doped or so heated isn't calculated.", "The remaining notes are on the crystal's structure and ground state.", "Without spin–orbit coupling, the gap in r²SCAN+rVV10 of a compound of Pb, Bi or Po can be far wider than the real one, as it is in PbTe and Bi₂Te₃.", "With spin–orbit coupling a gap in r²SCAN+rVV10 is usually too narrow, so it needn't be nearer the real one than the gap without."], "caution": "Some of these results are doubtful; see the notes after them.", "values": {"net_doping_per_cm3": [1e+18, 1e+19, 1e+20, 1e+21], "seebeck_coefficient_microvolt_per_K": {"300 K": [119, 221, 168, 64], "600 K": [122, 150, 227, 103], "900 K": [94, 105, 174, 124]}, "seebeck_coefficient_with_scattering_by_density_of_states_microvolt_per_K": {"300 K": [-56, -28, 43, 21], "600 K": [-34, -32, 1, 34], "900 K": [-54, -53, -35, 33]}, "seebeck_coefficient_by_axis_microvolt_per_K": {"a": {"300 K": [60, 196, 185, 71], "600 K": [69, 102, 227, 113], "900 K": [50, 62, 149, 132]}, "c": {"300 K": [231, 254, 147, 50], "600 K": [264, 266, 227, 82], "900 K": [253, 253, 238, 106]}}, "conductivity_over_relaxation_time_1e18_per_ohm_m_s": {"300 K": [0.87, 1.3, 8.1, 53], "600 K": [3.2, 3.3, 7.0, 45], "900 K": [6.4, 6.5, 8.4, 38]}, "conductivity_over_relaxation_time_by_axis_1e18_per_ohm_m_s": {"a": {"300 K": [0.85, 1.1, 6.8, 53], "600 K": [3.5, 3.6, 6.7, 46], "900 K": [7.6, 7.6, 9.0, 39]}, "c": {"300 K": [0.9, 1.7, 11, 53], "600 K": [2.5, 2.9, 7.7, 43], "900 K": [4.2, 4.4, 7.2, 34]}}, "undoped_seebeck_coefficient_microvolt_per_K": {"300 K": 98, "600 K": 118, "900 K": 93}, "undoped_seebeck_coefficient_with_scattering_by_density_of_states_microvolt_per_K": {"300 K": -57, "600 K": -34, "900 K": -55}, "undoped_seebeck_coefficient_by_axis_microvolt_per_K": {"a": {"300 K": 38, "600 K": 66, "900 K": 49}, "c": {"300 K": 220, "600 K": 264, "900 K": 253}}, "undoped_conductivity_over_relaxation_time_1e18_per_ohm_m_s": {"300 K": 0.85, "600 K": 3.2, "900 K": 6.4}, "undoped_conductivity_over_relaxation_time_by_axis_1e18_per_ohm_m_s": {"a": {"300 K": 0.85, "600 K": 3.5, "900 K": 7.6}, "c": {"300 K": 0.84, "600 K": 2.5, "900 K": 4.2}}, "undoped_carriers_of_each_sign_per_cm3": {"300 K": 4.5e+18, "600 K": 2.7e+19, "900 K": 7.2e+19}, "fermi_level_below_the_valence_band_top_eV": {"300 K": [-0.04, -0.02, 0.06, 0.18], "600 K": [-0.08, -0.07, 0.0, 0.16], "900 K": [-0.11, -0.11, -0.06, 0.13]}, "conductivity_mass_in_electron_masses": {"300 K": [0.3, 0.31, 0.35, 0.53], "600 K": [0.44, 0.45, 0.47, 0.63], "900 K": [0.6, 0.6, 0.61, 0.76]}, "seebeck_mass_in_electron_masses": {"300 K": [1.2, 1.2, 1.6, 2.2], "600 K": [1.8, 1.8, 1.9, 1.9], "900 K": [1.8, 1.8, 1.8, 1.6]}, "highest_power_factor_over_relaxation_time_1e10_W_per_m_K2_s": {"300 K": 32, "600 K": 59, "900 K": 64}, "doping_at_that_power_factor_per_cm3": {"300 K": 4e+20, "600 K": 4e+20, "900 K": 6e+20}, "seebeck_coefficient_at_that_power_factor_microvolt_per_K": {"300 K": 112, "600 K": 158, "900 K": 156}, "gap_of_these_bands_eV": 0.02}, "structure": {"cell": {"a": 4.182, "c": 16.697}, "sites": [["Bi", "2c", 0, 0, 0.3261], ["Sn", "2d", "1/3", "2/3", 0.1061], ["Se", "1a", 0, 0, 0], ["Se", "2d", "1/3", "2/3", 0.4173], ["Se", "2d", "1/3", "2/3", 0.7904]], "relaxed_in": "r²SCAN+rVV10", "starting_structure": "a calculated one, made by putting other elements into a structure from the Materials Project or the Crystallography Open Database and relaxing it with the learned potential PET-OMat"}, "ground_state": {"method": "r²SCAN+rVV10", "program": "dft", "energy_above_hull_meV_per_atom": 18, "magnetic_order": "none"}, "notes_on_the_results": {"notes": ["The undoped crystal's own electrons and holes change the coefficient by 10 μV/K or more up to 10¹⁹ per cm³ at 300 K, up to 10²⁰ at 600 K and up to 10²⁰ at 900 K, and the second set's often at heavier doping and lower temperature too. Those values hang on the gap, and on giving electrons and holes the same relaxation time. r²SCAN usually makes a gap too narrow. HSE06 gives these bands a gap of 0.14 eV.", "The bands have a gap of 0.02 eV, against a gap of 0.46 eV without spin–orbit coupling. A narrow gap or an overlap can change much with the method, and these results with it.", "The sums count the calculated bands' states within 1.2 eV of the band edges, with BoltzTraP2's limit on the Fermi function's argument (fd._FD_XMAX) set to 60. For the second set, our script finds the mean squared velocity at each energy in bins of 0.005 meV, on up to eight randomly shifted k-meshes.", "BoltzTraP2 interpolated the bands from 2,610 k-points that symmetry leaves distinct, and misses further points near the edges by about 1 meV. The crystal's lattice planes lie up to 16.7 Å apart, so each k-point near a band edge was put on a line of 16 across the zone, at right angles to those planes. As a check, the sums were repeated with lines of half as many, and with a Fourier series that is smoother from one line to the next, and on a coarser mesh of the interpolated bands, each time with other random shifts. That changes the given tables of Seebeck coefficients and conductivities by 1% or less, with a coefficient's size taken as at least 86 μV/K and at most 500.", "The undoped values hang on the gap, and the coefficient above all on the assumption that electrons and holes have the same relaxation time. At 300, 600 and 900 K the two sets disagree even in its sign, so the bands alone don't settle it."]}, "run_times": {"this_property": ["r²SCAN single point, 2 runs (9 atoms): 7 s (36 k-points) and 12 s (225 k-points) on 4 vCPUs (AMD EPYC).", "r²SCAN single point with band energies (9 atoms, 144 k-points, bands at 95 k-points): 14 s on 16 vCPUs (AMD EPYC).", "r²SCAN single point with band energies (9 atoms, 144 k-points, bands at 46 k-points): 19 s on 4 vCPUs (AMD EPYC).", "r²SCAN+SOC single point with band energies, 3 runs (9 atoms, 98 k-points): from 13 s (bands at 27 k-points) to 78 s (bands at 225 k-points) on 16 vCPUs, summing to 2.1 min.", "r²SCAN+SOC single point with band energies, 10 runs (9 atoms, 98 k-points): from 44 s (bands at 227 k-points) to 4.2 min (bands at 228 k-points) on 16 vCPUs (Intel Xeon), summing to 20 min.", "BoltzTraP2, band interpolation and Boltzmann transport, 4 runs (9 atoms, 7 bands): from 14 s (1,314 irreducible k-points) to 82 s (2,610 irreducible k-points) on 4 vCPUs (AMD EPYC), summing to 4.0 min.", "Together these used 6.2 vCPU-hours."]}}